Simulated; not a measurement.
{"formula": "Ba2Ca2Sb2O", "space_group": "I4/mmm", "property": "dielectric response", "method": {"name": "r²SCAN perturbation theory for the field, and r²SCAN+rVV10 finite displacements for the vibrations, at 0 K", "program": "dft", "known_error": "In our tests against measurements, in r²SCAN, electronic permittivities of main-group and closed-shell compounds were typically 4% too high (65 crystals), and static ones under 20 were 4% off (85, mostly measured at room temperature)."}, "notes": ["In our tests on crystals that have gaps under 1.5 eV and no Pb or Bi, the electronic permittivity was up to 40% off.", "The indices and the reflectance, at normal incidence, hold well below the gap and above the vibrations, and the polarisability is by Clausius and Mossotti's relation. A single permittivity is a mean over directions, and the single index and the reflectance follow from the mean electronic permittivity. The principal indices are listed lowest first, and the birefringence is their spread.", "Tensors have x along a and y in the plane of a and b, and a Born tensor is that of the atom at its site's listed position, with a row for each direction of the field.", "The listed frequencies are harmonic, at Γ and transverse, with each degenerate set given once. Stability away from Γ wasn't calculated.", "The values leave out spin–orbit coupling.", "The remaining notes are on the crystal's structure and ground state.", "Without spin–orbit coupling, a narrow gap in r²SCAN+rVV10 of a compound of Sb, Te, Hg or Tl can be too wide as well as too narrow.", "With spin–orbit coupling a gap in r²SCAN+rVV10 is usually too narrow, so it needn't be nearer the real one than the gap without."], "caution": "Some of these results are doubtful; see the notes after them.", "values": {"static_permittivity": 19.6, "electronic_permittivity": 8.01, "ionic_permittivity": 11.6, "refractive_index": 2.83, "principal_refractive_indices": [2.629, 2.925, 2.925], "birefringence": 0.296, "reflectance_below_the_gap": 0.228, "electronic_polarisability_Å3_per_formula_unit": 35.1, "static_permittivity_tensor": [[19.4, 0, 0], [0, 19.4, 0], [0, 0, 19.8]], "electronic_permittivity_tensor": [[8.56, 0, 0], [0, 8.56, 0], [0, 0, 6.91]], "born_charges_e": [{"site": "Ba", "mean": 2.6, "tensor": [[2.73, 0, 0], [0, 2.73, 0], [0, 0, 2.34]]}, {"site": "Ca", "mean": 2.23, "tensor": [[2.72, 0, 0], [0, 1.95, 0], [0, 0, 2.03]]}, {"site": "Sb", "mean": -3.28, "tensor": [[-3.44, 0, 0], [0, -3.44, 0], [0, 0, -2.94]]}, {"site": "O", "mean": -3.11, "tensor": [[-3.24, 0, 0], [0, -3.24, 0], [0, 0, -2.85]]}], "infrared_active_frequencies_cm-1": [81, 101, 129, 154, 205, 260, 295], "permittivity_that_each_adds": [3.74, 2.22, 3.19, 0.01, 0.23, 1.61, 0.55], "other_optical_frequencies_cm-1": [62, 91, 113, 114, 159], "highest_polar_longitudinal_frequency_cm-1": 333}, "structure": {"cell": {"a": 4.881, "c": 17.634}, "sites": [["Ba", "4e", 0, 0, 0.1651], ["Ca", "4c", 0, 0.5, 0], ["Sb", "4e", 0, 0, 0.3732], ["O", "2a", 0, 0, 0]], "relaxed_in": "r²SCAN+rVV10", "starting_structure": "a calculated one, made by putting other elements into a structure from the Materials Project or the Crystallography Open Database and relaxing it with the learned potential PET-OMat"}, "ground_state": {"method": "r²SCAN+rVV10", "program": "dft", "energy_above_hull_meV_per_atom": 0, "magnetic_order": "none"}, "notes_on_the_results": {"notes": ["The least direct gap is only 0.69 eV in r²SCAN+rVV10, whose gaps are usually too narrow, so the electronic permittivity and the figures that grow with it may be too large. In our tests r²SCAN's ε∞ was 7% above measurement in GaAs, but 29% in Cu₂O, whose band edge has d states.", "Of the 11.6 that the ions add to the mean permittivity, 3.74 comes from the vibration at 81 cm⁻¹ (kinetic energy 52% Ba and 39% Sb), 3.19 from that at 129 cm⁻¹ (71% Ca and 28% Sb) and 2.22 from that at 101 cm⁻¹ (55% Ba, 31% Sb and 13% Ca). The polar vibrations' mean frequency, weighted by what each adds and taken over inverse squares, is 107 cm⁻¹.", "The lowest optical vibration's kinetic energy is 58% Ba and 42% Sb, and the highest one's 58% O and 40% Ca.", "The structure's symmetry forbids piezoelectricity."]}, "run_times": {"this_property": ["r²SCAN+rVV10 finite-difference Γ-point phonons with their ground state (7 atoms, 243 k-points): 40 s on 16 vCPUs (AMD EPYC).", "r²SCAN DFPT permittivity and Born charges with their ground state (7 atoms, 243 k-points, further k-points of its own for the field's response): 36 s on 16 vCPUs (AMD EPYC).", "Together these used 20 vCPU-minutes."]}}